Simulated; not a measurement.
{"title": "Si₂Cl₆(g) → SiCl₃* + SiCl₃*, at whichever two nearby dimer atoms give the lowest path (bare Si and bare Si) on Si(001)-2×1", "sort": "dissociative adsorption", "process": "epitaxy on Si from the vapour, or its doping, pretreatment or contamination", "equation": "Si₂Cl₆(g) → SiCl₃* + SiCl₃*", "surface": "Si(001)-2×1: rows of dimers, eight to a cell. It is clean. The site is whichever two nearby dimer atoms give the lowest path (Si and Si), which are bare. In the equation, * marks a group on the surface.", "molecules": ["hexachlorodisilane"], "series": [{"series": "dissociative adsorption, as the reaction changes (crystal: Si; face: (001)-2×1; cover of the other sites: none; at whichever two nearby dimer atoms give the lowest path (bare Si and bare Si))", "what_changes": "the reaction", "here": "Si₂Cl₆(g) → SiCl₃* + SiCl₃*"}, {"series": "dissociative adsorption, as the crystal changes (reaction: Si₂Cl₆(g) → SiCl₃* + SiCl₃*; face: (001)-2×1; cover of the other sites: none; site: whichever two nearby dimer atoms give the lowest path)", "what_changes": "the crystal", "here": "Si, at whichever two nearby dimer atoms give the lowest path (bare Si and bare Si)"}], "method": {"slab": "The slab has 7 atomic layers, and was built at the bulk's r²SCAN+rVV10 lattice constants. Its lowest two layers are held, as is the underside's ending of H. The top's reconstruction and cover were chosen, and weren't tested against others. For this record DFT relaxed all but the 64 held atoms of the slab's 144 (Si₁₁₂H₃₂), in a periodic cell of 15.37 by 15.37 Å at 90° (2.36 nm²) that is 25 Å high.", "dft": "Plane-wave PAW DFT in our DFT code, with a cutoff of 510 eV (around which the plane waves fade out), the single k-point (0.25, 0.25), Gaussian smearing of 0.02 eV and a dipole correction. Each gas is one molecule in a box, at the same cutoff. Structures were converged on r²SCAN+rVV10's own forces, to 0.03 eV/Å unless a doubt says otherwise, by our optimiser, in which a learned potential only chooses the next point. Each energy is then a single point with a search for lower electronic states, magnetic ones included. The values in HSE06-D3(BJ), rev-vdW-DF2 and RPBE are such single points on r²SCAN+rVV10's structures, and not those methods' own minima or saddles. RPBE has no dispersion term, so can put a state that dispersion binds, as it does a large adsorbed molecule, far too high.", "search": "Paths were searched with the potential PET-MAD (PET-MAD-S 1.6, learned from r²SCAN without spin), with D3(BJ) added. From 10 choices of reacting atoms it relaxed 240 poses with the bonds half made, tried to climb from 27 of them to saddles, and drove the bonds from 78 other starts, and found 0 paths. The choices were of these sorts: the two halves go to the two atoms of one dimer; the two halves go to neighbouring atoms of two dimers in one row; the two halves go to facing atoms of two dimer rows; the two halves go to opposite ends of two neighbouring dimers. A path, or another reaction altogether, may exist.", "zero_point_terms": "They are harmonic, from the vibrations of 14 atoms at and around the reacting bonds, with all the others held. Each is for r²SCAN+rVV10's own states, and needn't suit a method whose value is between others."}, "known_errors": ["This sort of step missed our check against measurements. Against 3 measured activation energies of hydrides' and HCl's sticking on Si(001) and Ge(001), with zero-point terms added and the lowest of our mechanisms for each, r²SCAN+rVV10 was off by 0.33 eV on average (98% of their mean size), and too low in each. On the same structures the error was 0.26 eV (77%) in HSE06-D3(BJ), 0.21 eV (62%) in rev-vdW-DF2, 0.19 eV (57%) in RPBE. An apparent activation energy of sticking is only a rough measure of the saddle's energy from the gas.", "In 94 random steps of this kind, a second search with two to four times the tries found a path more than 0.1 eV lower, or one with no barrier, in 6, where barriers averaged 1.0 eV. Six slower ones hadn't ended, and neither search can find a mechanism that wasn't among its routes.", "On our structures, mostly of non-metals, VASP's single points repeated 133 of r²SCAN+rVV10's barriers to 0.008 eV on average (1% of their mean size), and 159 reaction energies to 0.012 eV (1%). A finer k-mesh moved such values by under 0.01 eV on average (under 1%), and by 0.17 eV at most.", "Energies are electronic ones, extrapolated to no smearing, with no zero-point, thermal or entropy terms and no spin–orbit coupling. They hold for this slab and coverage, and the slab's size wasn't varied for this case."], "reacting_bonds": {"where_the_product's_search_began": "the two halves go to the two atoms of one dimer", "bonds_to_form": ["Si145–Si11", "Si146–Si12"], "bonds_to_break": ["Si145–Si146"]}, "outcome": "No path for this step was found, so the barrier is unknown. One search ended thus: “The search with the potential found no path.” The product is the lowest that a separate search with the potential found, relaxed by DFT.", "values": [{"quantity": "barrier", "definition": "No path was found.", "eV": null}, {"quantity": "reaction energy", "definition": "The energy of the surface after the step less that of the reactants apart. It's negative where the step releases energy. The surface after is the lowest of 2 relaxed forms.", "eV": {"r²SCAN+rVV10": -2.91, "HSE06-D3(BJ)": -3.28, "rev-vdW-DF2": -2.72, "RPBE": -1.37}, "agreement": "The slab's 3 methods with dispersion agree on the sign, and span 0.56 eV, or 19% of r²SCAN+rVV10's value. RPBE, without dispersion, has the same sign as r²SCAN+rVV10.", "zero_point_term_to_add_eV": {"r²SCAN+rVV10": 0.04}}], "notes": ["HSE06-D3(BJ)'s values are less sure, since the program warned of the surface before the step and the surface after the step (dispersion reference change)."], "states": {"about": "All of these are r²SCAN+rVV10's, unless a key names another method. An atom's number is its place in the cell, and a bonded neighbour is any atom within about 1.3 times the sum of the covalent radii, which at a saddle can be a mere contact. Energies count from the surface before the step, with any arriving gas far away. Bader's charges are left out where their basins were doubtful, and on a slab with covalent bonds between like atoms, where their signs can mislead. Löwdin's are on another scale, and are too positive by the electrons that their orbitals miss, as their mean shows. A slab's gap and edges are those of the whole thin slab at its k-points, surface states and underside included, so they aren't the material's own. Those points omit Γ, so they can overstate even the slab's gap, and serve only to compare states. Where a molecule has no bound empty level, its LUMO is a state of its box. The dipole is the whole cell's, and is positive where its positive end is on top.", "in_order": [{"state": "the surface before the step", "is": "a minimum", "bonded_neighbours_Å": {"Si11": "Si12 2.34, Si23 2.39, Si27 2.39", "Si12": "Si24 2.33, Si28 2.33, Si11 2.34"}, "loewdin_charges_e": {"Si11": -0.12, "Si12": 0.24, "mean of all atoms": 0.04}, "gap_eV": {"r²SCAN+rVV10": 0.58, "HSE06-D3(BJ)": 0.96}, "band_edges_from_the_vacuum_eV": {"r²SCAN+rVV10": {"highest_filled": -5.34, "lowest_empty": -4.76}, "HSE06-D3(BJ)": {"highest_filled": -5.51, "lowest_empty": -4.55}}, "dipole_e_Å": -0.33}, {"state": "the arriving gas", "is": "a molecule of Si₂Cl₆", "lengths_Å": {"Si145–Si146": 2.33}, "bonded_neighbours_Å": {"Si145": "Cl150 2.03, Cl152 2.03, Cl151 2.03, Si146 2.33", "Si146": "Cl147 2.03, Cl148 2.03, Cl149 2.03, Si145 2.33"}, "loewdin_charges_e": {"Si145": 0.91, "Si146": 0.91, "mean of all atoms": 0.08}, "homo_lumo_gap_eV": {"r²SCAN+rVV10": 6.07, "HSE06-D3(BJ)": 6.81}}, {"state": "the surface after the step", "is": "a minimum", "energy_eV": -2.91, "lengths_Å": {"Si145–Si11": 2.33, "Si146–Si12": 2.34, "Si145–Si146": 4.46}, "bonded_neighbours_Å": {"Si11": "Si145 2.33, Si27 2.36, Si23 2.36, Si12 2.41", "Si12": "Si146 2.34, Si28 2.37, Si24 2.38, Si11 2.41", "Si145": "Cl152 2.04, Cl150 2.04, Cl151 2.06, Si11 2.33", "Si146": "Cl148 2.04, Cl147 2.04, Cl149 2.06, Si12 2.34"}, "loewdin_charges_e": {"Si11": 0.01, "Si12": -0.01, "Si145": 0.92, "Si146": 0.92, "mean of all atoms": 0.04}, "gap_eV": {"r²SCAN+rVV10": 0.62, "HSE06-D3(BJ)": 1.0}, "band_edges_from_the_vacuum_eV": {"r²SCAN+rVV10": {"highest_filled": -5.44, "lowest_empty": -4.82}, "HSE06-D3(BJ)": {"highest_filled": -5.63, "lowest_empty": -4.63}}, "dipole_e_Å": -0.47}]}, "structures": {"about": "Positions in Å of the reacting groups and the atoms that hold them, with the vacuum along +z. The slab is periodic in its plane, so two bonded atoms may be printed a cell apart. The minima and saddles are r²SCAN+rVV10's.", "the surface before the step": "Si11 8.31 7.69 15.26; Si12 10.54 7.69 14.54; Si23 7.79 5.88 13.80; Si24 11.43 5.66 13.81; Si27 7.79 9.50 13.80; Si28 11.42 9.71 13.80", "the surface after the step": "Si11 8.47 7.70 14.98; Si12 10.87 7.72 14.98; Si23 7.80 5.79 13.74; Si24 11.42 5.71 13.82; Si27 7.79 9.59 13.74; Si28 11.40 9.69 13.78; Si145 7.34 7.57 17.01; Si146 11.77 8.03 17.12; Cl147 10.51 9.04 18.37; Cl148 12.32 6.28 18.02; Cl149 13.45 9.20 16.97; Cl150 7.03 9.38 17.90; Cl151 5.46 6.78 16.67; Cl152 8.26 6.27 18.29"}, "run_times": ["relaxations with the learned potential PET-MAD and D3(BJ) (144 atoms): 34 s on 8 vCPUs (AMD EPYC).", "r²SCAN+rVV10 relaxation in our DFT code, with the learned potential PET-MAD choosing the steps, 4 runs (144 to 152 atoms): 44 to 333 s each on 16 vCPUs (AMD EPYC, Intel Xeon).", "r²SCAN+rVV10 single point in our DFT code, with a search for lower electronic states, 4 runs (144 to 152 atoms): 110 to 242 s each on 16 vCPUs (AMD EPYC, Intel Xeon).", "search for the step's paths with the learned potential PET-MAD and D3(BJ), 2 runs (152 atoms): 7,074 to 19,645 s each on 16 vCPUs (AMD EPYC).", "search for the lowest product with the learned potential PET-MAD and D3(BJ) (152 atoms): 330 s on 16 vCPUs (Intel Xeon).", "r²SCAN+rVV10 relaxation of a molecule in our DFT code, with the learned potential PET-MAD choosing the steps (8 atoms): 15 s on 8 vCPUs (AMD EPYC).", "r²SCAN+rVV10 single point of a molecule in our DFT code, with a search for lower electronic states (8 atoms): 18 s on 8 vCPUs (AMD EPYC).", "rev-vdW-DF2 single point of a molecule in our DFT code, with a search for lower electronic states (8 atoms): 18 s on 8 vCPUs (AMD EPYC).", "RPBE single point of a molecule in our DFT code, with a search for lower electronic states (8 atoms): 8 s on 8 vCPUs (AMD EPYC).", "HSE06-D3(BJ) single point of a molecule in our DFT code, with a search for lower electronic states (8 atoms): 22 s on 8 vCPUs (AMD EPYC).", "rev-vdW-DF2 single point in our DFT code, with a search for lower electronic states, 2 runs (144 to 152 atoms): 54 to 64 s each on 16 vCPUs (AMD EPYC).", "RPBE single point in our DFT code, with a search for lower electronic states, 2 runs (144 to 152 atoms): 43 to 82 s each on 16 vCPUs (AMD EPYC, Intel Xeon).", "HSE06-D3(BJ) single point in our DFT code, with a search for lower electronic states (144 atoms): 22 s on one H200.", "HSE06-D3(BJ) single point in our DFT code, with a search for lower electronic states (152 atoms): 557 s on 16 vCPUs (AMD EPYC).", "r²SCAN+rVV10 force constants by finite differences in our DFT code, 2 runs (144 to 152 atoms): 332 to 1,026 s each on 16 vCPUs (AMD EPYC).", "r²SCAN+rVV10 force constants by finite differences in our DFT code (8 atoms): 120 s on 8 vCPUs (AMD EPYC)."]}